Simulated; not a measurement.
{"formula": "Ga2GeTe", "space_group": "I-42d", "property": "surface energy and band edges", "of": {"face": "(1 0 1)", "terminations": ["half a plane of Te, with Ga at 0.66 Å beneath it as cut", "half a plane of Te, with Ga at 0.90 Å beneath it as cut"]}, "method": {"name": "r²SCAN+rVV10 on a slab, with HSE06 for the band edges that are marked so", "program": "dft", "known_error": "In our tests on ten faces, ionisation energies were on average 0.4 eV off in HSE06 and 0.8 in r²SCAN, and up to 1.1 and 1.7 too low (MgO), and seven faces' affinities 0.3 and 0.4 eV off on average, and up to 0.9 and 1.2; the surface energy is untested."}, "notes": ["The band edges given are the crystal's own.", "The surface stress is rough: in our test on one face of a metal, it went from 0.8 to 1.9 N/m with the mesh and the thickness.", "The cut leaves half of one plane on each side, and a face that ends in a whole plane can have very different values.", "The cut breaks 7.6 Ga–Te (2.73 Å) and 2.5 Ga–Ge (2.43 Å) bonds per nm², for the two new faces together.", "The slab's two sides differ, so its energy and stress are their means, and any pair of numbers is in the order of the terminations.", "The slab is bare and stoichiometric. A learned potential (PET-OMat) chose its cut and starting positions, from which r²SCAN+rVV10 relaxed it, with its middle held. A reconstruction may have been missed.", "The remaining notes are on the crystal's structure and ground state.", "Without spin–orbit coupling, a narrow gap in r²SCAN+rVV10 of a compound of Sb, Te, Hg or Tl can be too wide as well as too narrow.", "With spin–orbit coupling a gap in r²SCAN+rVV10 is usually too narrow, so it needn't be nearer the real one than the gap without."], "caution": "Some of these results are doubtful; see the notes after them.", "structure": {"cell": {"a": 5.934, "c": 11.879}, "sites": [["Ga", "8d", 0.2056, 0.25, 0.125], ["Ge", "4a", 0, 0, 0], ["Te", "4b", 0, 0, 0.5]], "relaxed_in": "r²SCAN+rVV10", "starting_structure": "a calculated one from the Alexandria database", "slab": {"atoms": 64, "thickness_A": 21.2, "surface_cell": {"a": 7.27, "b": 11.1, "gamma": 102.6}}}, "values": {"mean_surface_energy_J_per_m2": 0.87, "ionisation_energy_eV": [5.09, 5.02], "electron_affinity_eV": [4.31, 4.24], "ionisation_energy_hse06_eV": [5.26, 5.12], "electron_affinity_hse06_eV": [4.12, 3.98], "work_function_eV": [5.09, 5.02], "mean_tensile_surface_stress_averaged_over_directions_N_per_m": 0.9, "outer_atoms_move_out_from_slab_middle_A": [{"Te": 0.01}, {"Te": -0.08}]}, "ground_state": {"method": "r²SCAN+rVV10", "program": "dft", "energy_above_hull_meV_per_atom": 0, "magnetic_order": "none"}, "notes_on_the_results": {"notes": ["Relaxing forms new Ga–Ga bonds of 2.72 Å.", "It moves Ga atoms by up to 1.5 Å, so the values are of a face that has rearranged, and may no longer end as it was cut.", "The slab has no gap, because its faces have states of their own or charge passes between them. Moments or a larger reconstruction could open a gap and lower the energy.", "HSE06 was run on a mesh that is coarse for a slab with no gap, so its band edges are less sure.", "The values leave out spin–orbit coupling, which takes the crystal's gap from 0.78 to 0.61 eV, and can move both band edges.", "Another cut of this face gives 0.82 J/m².", "Another cut of this face, which the learned potential puts about as low or lower, wasn't calculated to the end or failed a check."]}, "run_times": {"this_property": ["The learned potential PET-OMat, first guess at the structure, which DFT may not use (8 atoms): 7 s on 4 vCPUs (AMD EPYC).", "The learned potential PET-OMat, screening and relaxations of candidate slabs, 3 runs (at most 128 atoms): from 66 s (1 face) to 3.3 min (13 faces) on 16 vCPUs, summing to 6.4 min.", "r²SCAN+rVV10 relaxation in a fixed cell (24 atoms, 16 k-points, cell with vacuum, 5 steps): 3.3 min on 4 vCPUs (Intel Xeon Platinum 8259CL).", "r²SCAN+rVV10 relaxation in a fixed cell, 8 runs (cell with vacuum): from 39 s (24 atoms, 16 k-points, 4 steps) to 4.3 min (64 atoms, 20 k-points, 6 steps) on 16 vCPUs (AMD EPYC), summing to 15 min.", "r²SCAN+rVV10 single point, 8 runs: from 12 s (8 atoms, 144 k-points) to 2.9 min (8 atoms, 1,040 k-points) on 4 vCPUs, summing to 6.7 min.", "r²SCAN+rVV10 single point, 19 runs: from 15 s (16 atoms, 96 k-points) to 7.7 min (64 atoms, 40 k-points, cell with vacuum) on 16 vCPUs, summing to 31 min.", "r²SCAN+rVV10 single point with band energies, 3 runs (cell with vacuum): from 59 s (32 atoms, 25 k-points, bands at 28 k-points) to 2.7 min (64 atoms, 15 k-points, bands at 18 k-points) on 16 vCPUs (AMD EPYC), summing to 5.2 min.", "r²SCAN+rVV10 single point with band energies, 2 runs (8 atoms, bands at 1 k-point): 9 s (75 k-points) and 11 s (5×5×5 k-mesh) on 4 vCPUs (AMD EPYC).", "HSE06 single point with band energies (8 atoms, 75 k-points, bands at 3 k-points): 60 s on 16 vCPUs (Intel Xeon).", "HSE06 single point, 2 runs (24 atoms, 9 k-points, cell with vacuum): 6.3 min each on 16 vCPUs (AMD EPYC).", "HSE06 single point, 2 runs (48 atoms, 6 k-points, cell with vacuum): 36 to 42 min each on 32 vCPUs (AMD EPYC).", "Together these used 61 vCPU-hours.", "These runs were for 6 cuts of its faces together."]}}